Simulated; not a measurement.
{"formula": "Bi2MgS4", "space_group": "Fd-3m", "property": "refractive index and optical absorption", "method": {"name": "r²SCAN with spin–orbit coupling, by independent particles, with the shift that would give HSE06's gap without the coupling, and without excitons, local fields or phonons", "program": "dft", "known_error": "In our tests it missed 15 measured gaps of compounds of Tl, Pb or Bi by 0.4 eV on average, mostly too low, and eight refractive indices were 4% too high."}, "notes": ["Each transition is smeared by 0.1 eV, which limits how well an onset is placed.", "The remaining notes are on the crystal's structure and ground state.", "Without spin–orbit coupling, the gap in r²SCAN+rVV10 of a compound of Pb, Bi or Po can be far wider than the real one, as it is in PbTe and Bi₂Te₃.", "With spin–orbit coupling a gap in r²SCAN+rVV10 is usually too narrow, so it needn't be nearer the real one than the gap without."], "caution": "Some of these results are doubtful; see the notes after them.", "structure": {"origin_choice": 2, "cell": {"a": 11.312}, "sites": [["Bi", "16c", 0, 0, 0], ["Mg", "8b", 0.375, 0.375, 0.375], ["S", "32e", 0.2484, 0.2484, 0.2484]], "relaxed_in": "r²SCAN+rVV10", "starting_structure": "a calculated one, made by putting other elements into a structure from the Materials Project or the Crystallography Open Database and relaxing it with the learned potential PET-OMat"}, "values": {"refractive_index_at_long_wavelengths": 3.02, "electronic_permittivity": 9.14, "refractive_index_at_589_nm": 3.66, "abbe_number": null, "onset_of_direct_absorption_at_1_per_μm_eV": 2.3, "onset_above_band_gap_eV": 0.57, "onset_of_direct_absorption_at_10_per_μm_eV": 2.38, "direct_absorption_at_589_nm_per_μm": 0, "efficiency_of_an_ideal_solar_cell_0.5_μm_thick_by_direct_absorption_percent": 11.6}, "ground_state": {"method": "r²SCAN+rVV10", "program": "dft", "energy_above_hull_meV_per_atom": 63, "magnetic_order": "none"}, "notes_on_the_results": {"notes": ["Every transition is moved up by 0.34 eV, which without the coupling would make the least direct gap 2.87 eV, as in HSE06. The coupling narrows r²SCAN's least direct gap by 0.57 eV, to 1.96 eV, which the shift makes 2.30 eV. It narrows r²SCAN's band gap by 0.56 eV, and the same change turns the 2.28 eV in HSE06 into 1.73 eV.", "Up to 9 eV, the mean ε₂, smoothed by 0.1 eV, has peaks of 15 at 3.2 eV and 14 at 4.8 eV.", "The index rises by 0.4498 from 656 to 486 nm, for an Abbe number of 5.9, which doesn't count, since the crystal absorbs at or near those wavelengths.", "Sunlight (AM1.5G) offers 21.8 mA/cm² above the band gap of 1.73 eV, of which a film 500 nm thick on a mirror, with no reflection at its front, absorbs 9.0 by direct transitions. With only the radiative loss of a perfect absorber with that gap, a film's efficiency would be 11.6%. With so indirect a gap a real film also absorbs with a phonon's help, as silicon does, and could be far more efficient.", "Without the coupling, by the same functional and shift, absorption would reach 1 per μm at 2.87 eV, which is 0.59 eV above its band gap of 2.28 eV; the index at 589 nm would be 3.19; a film's efficiency would be 4.5%.", "The remaining notes are on the crystal's structure and ground state.", "Another structure of this formula, one from OQMD in space group C2/m, lies 63 meV per atom below the crystal."]}, "run_times": {"this_property": ["r²SCAN single point, 2 runs (14 atoms): 7 s (3×3×3 k-mesh) and 10 s (5×5×5 k-mesh) on 4 vCPUs (AMD EPYC).", "r²SCAN single point with band energies, 3 runs (14 atoms, 3×3×3 k-mesh): from 7 s (bands at 7 k-points) to 12 s (bands at 21 k-points) on 4 vCPUs (AMD EPYC), summing to 27 s.", "HSE06 single point with band energies, 2 runs (14 atoms, 3×3×3 k-mesh): 11 s (bands at 1 k-point) and 16 s (bands at 4 k-points) on 16 vCPUs (AMD EPYC).", "r²SCAN+SOC single point with band energies (14 atoms, 3×3×3 k-mesh, with a search for the band edges over many further k-points): 12 s on 16 vCPUs (AMD EPYC).", "r²SCAN+SOC single point with independent-particle optics (14 atoms, 4×4×4 k-mesh, 24×24×24 k-mesh for the optics, 260 bands): 12 min on 16 vCPUs (AMD EPYC).", "r²SCAN single point with independent-particle optics (14 atoms, 4×4×4 k-mesh, 24×24×24 k-mesh for the optics, 130 bands): 60 s on 16 vCPUs (AMD EPYC).", "r²SCAN single point with independent-particle optics (14 atoms, 4×4×4 k-mesh, 130 bands, k·p interpolation between the k-points): 30 s on 4 vCPUs (AMD EPYC).", "Together these used 3.7 vCPU-hours."]}}